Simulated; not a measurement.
{"formula": "YbY2Se4", "space_group": "Pnma", "property": "Bader charges", "method": {"name": "r²SCAN+rVV10, with Bader's analysis of the density", "program": "our DFT code", "known_error": "In our tests on over 100 crystals, our DFT code's and VASP's mean charges of an element differed by 0.01 e in the median, and by about 0.3 e at most, in perchlorates, where our DFT code's match a calculation with all the electrons."}, "notes": ["A Bader charge is not an oxidation state: in a salt it's usually smaller, and in an alloy it also counts how the atoms share the space.", "Our own script averages the atoms' charges, and gives any maximum of the density on a bond between two like atoms of a non-metal or metalloid to those atoms.", "Electrons between the atoms, as in an electride, count as an atom's unless the density has a maximum there.", "The values leave out spin–orbit coupling.", "The remaining notes are on the crystal's structure and ground state.", "r²SCAN binds trivalent Yb too weakly, by about 0.6 eV for each Yb atom beyond its usual error, and divalent YbCl₂ by 0.4, in our tests against measurement."], "caution": "The crystal's structure or ground state is in some doubt; see the notes after the results.", "structure": {"cell": {"a": 13.396, "b": 4.008, "c": 13.605}, "sites": [["Yb", "4c", 0.1302, 0.25, 0.0844], ["Y", "4c", 0.3528, 0.25, 0.2997], ["Y", "4c", 0.3912, 0.25, 0.9204], ["Se", "4c", 0.0274, 0.25, 0.8867], ["Se", "4c", 0.246, 0.25, 0.4805], ["Se", "4c", 0.2856, 0.25, 0.736], ["Se", "4c", 0.466, 0.25, 0.1205]], "relaxed_in": "r²SCAN+rVV10", "starting_structure": "a calculated one from the Materials Project"}, "values": {"mean_charges_e": {"Yb": 1.56, "Y": 1.95, "Se": -1.36}, "mean_basin_volumes_Å3": {"Yb": 16.9, "Y": 15.2, "Se": 33.8}}, "ground_state": {"method": "r²SCAN+rVV10", "program": "our DFT code", "energy_above_hull_meV_per_atom": 0, "magnetic_order": "none"}, "notes_on_the_results": {"notes": ["The remaining notes are on the crystal's structure and ground state.", "Learned potentials relaxed some other structures of this formula and put them higher, and DFT didn't calculate them, so one may still be lower.", "r²SCAN puts ytterbium's filled 4f states too high, which often closes a gap. In that functional the crystal's electrons nearly fill whole bands, so the real one may well be a semiconductor.", "Spin–orbit coupling takes the ground state's density of states at the Fermi level from 0.38 to 0.00 per eV per atom."]}, "run_times": {"this_property": ["Our DFT code, r²SCAN+rVV10 single point with Bader charges (28 atoms, 126 k-points): 89 s on 16 vCPUs (AMD EPYC)."]}}